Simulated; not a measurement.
{"formula": "YRhAu2", "space_group": "I-4m2", "property": "plasma frequency and Fermi velocity", "method": {"name": "r²SCAN", "program": "The DFT code and BoltzTraP2 26.3.1", "known_error": "In our tests on 28 metals, its plasma frequencies missed the measured ones by 13% in the median and were mostly too high, most of all in the magnets Fe and FeSn, at 1.7 and 2.6 times the measured."}, "notes": ["BoltzTraP2 interpolated the bands from 278 irreducible k-points. The sums over the Fermi surface are at 300 K, without spin–orbit coupling. The plasma frequency is Drude's, unscreened. All electrons are taken to have one mean free path λ, which isn't calculated. Correlations that make electrons heavier are left out."], "values": {"plasma_frequency_eV": 4.28, "rms_fermi_velocity_1e5_m_per_s": 5.93, "resistivity_times_mean_free_path_1e-16_ohm_m2": 17.0, "lowest_plasma_frequency_eV": 3.96, "highest_plasma_frequency_eV": 4.87, "resistivity_times_mean_free_path_along_best_axis_1e-16_ohm_m2": 13.4, "resistivity_times_mean_free_path_along_worst_axis_1e-16_ohm_m2": 19.6}, "structure": {"cell": {"a": 4.203, "c": 8.306}, "sites": [["Y", "2a", 0, 0, 0], ["Rh", "2c", 0, 0.5, 0.25], ["Au", "2b", 0, 0, 0.5], ["Au", "2d", 0, 0.5, 0.75]], "relaxed_in": "r²SCAN", "starting_structure": "a calculated one from the Alexandria database"}, "ground_state": {"method": "r²SCAN", "program": "dft", "energy_above_hull_meV_per_atom": 45, "magnetic_order": "none"}, "notes_on_the_results": {"notes": ["The plasma frequency is 3.96 eV in the ab plane and 4.87 along c, with a root mean square of 4.28. On their own k-mesh, these sums have 0.37 states per eV and atom at the Fermi level.", "The resistivity times λ is 19.6 × 10⁻¹⁶ Ω m² in the ab plane and 13.4 along c, with a harmonic mean of 17.0."]}, "run_times": {"this_property": ["r²SCAN single point with band energies, 3 runs (4 atoms, 600 k-points): from 10 s (bands at 100 k-points) to 20 s (bands at 320 k-points) on 4 vCPUs (Intel Xeon), summing to 46 s.", "BoltzTraP2, band interpolation and Boltzmann transport, 2 runs (4 atoms, 3 bands): 6 s (100 irreducible k-points) and 6 s (278 irreducible k-points) on 4 vCPUs (AMD EPYC).", "Together these used 3.9 vCPU-minutes."]}}